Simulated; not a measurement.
{"formula": "NaTlP2O6", "space_group": "C2/c", "property": "relaxed structure and formation energy", "method": {"name": "r²SCAN", "program": "our DFT code", "known_error": "On oxides and halides in our tests, it missed measured formation enthalpies by 0.07 eV per atom and volumes by 1% on average. Its competing phases and elements may have used any of our builds. Put on one zero, their energies agreed within 0.13 meV per atom in nine of ten, but about one magnetic run in fifty ended in another state."}, "notes": ["The values with spin–orbit coupling rest on a further run, with no atom moved. All the others leave it out. In our tests on six compounds, our DFT code and VASP differed by 0.01 eV per atom on average in the coupling's effect on the formation energy.", "The hull is built from a list of measured and predicted phases of these elements, in the same method. Most of those were relaxed by a learned potential and then loosely by DFT, which in a few left the potential's cell as it was.", "Without spin–orbit coupling, which lowers free atoms of Tl, Pb, Bi and Po, the cohesive energy is too high.", "A label such as O1 counts that element's sites, in the structure's order.", "The formation energy is relative to bcc Na, hcp Tl, black P (measured enthalpies usually start from red P or else from white P, which lies higher) and O₂ molecules.", "Our list of phases has no other structure of this formula, so none was compared.", "The gap in r²SCAN is typically 20 to 30% too narrow, by our tests.", "With spin–orbit coupling a gap in r²SCAN is usually too narrow, so it needn't be nearer the real one than the gap without."], "values": {"formation_energy_eV_per_atom": -2.141, "energy_above_hull_meV_per_atom": 56, "cohesive_energy_eV_per_atom": 4.84, "band_gap_eV": 4.64, "gap_is_direct": false, "least_direct_gap_eV": 5.08, "density_g_per_cm3": 4.29, "volume_Å3_per_atom": 14.91, "magnetic_order": "none", "formation_energy_with_spin_orbit_eV_per_atom": -2.122, "band_gap_with_spin_orbit_eV": 4.45, "least_direct_gap_with_spin_orbit_eV": 4.75, "dimensions_of_bonding": 3, "is_polar": false, "nearest_neighbours_Å": {"P–O": 1.48, "Na–O": 2.28, "Tl–O": 2.81}, "neighbours": {"Na": "6 O (2 at 2.28, 2 at 2.64 and 2 at 3.13 Å, the nearest two 178° apart) [2 more O at 3.27 Å]", "Tl": "8 O at 2.81 to 2.97 Å [distorted TlO₈ cube]", "P": "4 O at 1.48 to 1.64 Å", "O1": "1 P at 1.48 Å, 2 Na at 2.28 and 3.13 Å and 1 Tl at 2.96 Å", "O2": "1 P at 1.49 Å and 3 Tl (1 at 2.81, 1 at 2.87 and 1 at 2.97 Å)", "O3": "2 P at 1.62 and 1.64 Å (129° apart) and 1 Na at 2.64 Å"}, "shortest_distances_of_other_pairs_Å": {"Na–P": 3.37, "Na–Tl": 3.43, "Tl–Tl": 3.61}, "lowest_mixture_of_other_formulas": [{"formula": "NaPO3", "space_group": "P-1", "share_of_atoms": 0.5, "formation_energy_eV_per_atom": -2.407, "structure_is_from": "the Materials Project"}, {"formula": "TlPO3", "space_group": "P-42_1c", "share_of_atoms": 0.5, "formation_energy_eV_per_atom": -1.987, "structure_is_from": "the Materials Project"}], "energy_above_that_mixture_meV_per_atom": 56}, "structure": {"cell": {"a": 10.845, "b": 11.933, "c": 4.613, "beta": 92.45}, "sites": [["Na", "4e", 0, 0.1715, 0.25], ["Tl", "4e", 0, 0.6163, 0.25], ["P", "8f", 0.213, 0.0767, 0.7451], ["O", "8f", 0.1282, 0.1687, 0.6558], ["O", "8f", 0.1508, 0.4087, 0.2578], ["O", "8f", 0.1723, 0.0366, 0.0633]], "relaxed_in": "r²SCAN", "before_relaxation": {"source": "a calculated one from the Alexandria database", "space_group": "C2/c", "cell": {"a": 10.991, "b": 12.558, "c": 4.661, "beta": 92.76}, "sites": [["Na", "4e", 0, 0.1552, 0.25], ["Tl", "4e", 0, 0.6209, 0.25], ["P", "8f", 0.2138, 0.0737, 0.7391], ["O", "8f", 0.1301, 0.1627, 0.6509], ["O", "8f", 0.1505, 0.414, 0.2596], ["O", "8f", 0.1712, 0.0342, 0.054]]}}, "notes_on_the_results": {"notes": ["DFT reaches this structure both by itself and after a learned potential has taken the relaxation's first steps. No distortion of lower symmetry was looked for, except any that an order of spins or orbitals brings, so the crystal may be unstable against one.", "Through its 6 O, Na shares edges with 2 Na, 2 Tl and 2 P, and corners with 4 P. Through its 8 O, Tl shares faces with 2 Tl, edges with 2 Na and 2 Tl, and corners with 8 P. Through its 4 O, P shares an edge with 1 Na, and corners with 2 Na, 4 Tl and 2 P (P–O–P 129°).", "No moments survive from a start with parallel spins.", "The band gap is indirect, from a point near k = (0.45, 0, −0.45) to a point near k = (0.65, 0, −0.01). The least direct gap lies at a point near k = (0.84, 0, −0.44). Here k is in the reciprocal axes of the conventional cell."]}, "run_times": {"relaxation_and_ground_state": ["Our DFT code, r²SCAN single point, 3 runs (20 atoms): from 12 s (24 k-points) to 33 s (30 k-points, spin-polarised) on 4 vCPUs (Intel Xeon), summing to 73 s.", "Our DFT code, r²SCAN relaxation, 4 runs (20 atoms): from 6 s (24 k-points, 10 steps) to 17 s (40 k-points, 11 steps) on 16 vCPUs, summing to 46 s.", "Our DFT code, r²SCAN single point with band energies, 2 runs (20 atoms, 40 k-points): 14 s (bands at 36 k-points) and 18 s (bands at 81 k-points) on 16 vCPUs (Intel Xeon).", "Our DFT code, r²SCAN single point with band energies (20 atoms, 40 k-points, bands at 10 k-points): 19 s on 4 vCPUs (Intel Xeon).", "Our DFT code, r²SCAN+SOC single point with band energies, 2 runs (20 atoms, 24 k-points): 14 s (bands at 11 k-points) and 21 s (with a search for the band edges over many further k-points) on 16 vCPUs.", "Together these used 36 vCPU-minutes."]}}